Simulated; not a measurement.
{"formula": "CuSeO4", "space_group": "P2_1/m", "property": "dielectric response", "method": {"name": "r²SCAN finite displacements for the vibrations and the Born charges, by forces and Berry phases, and HSE06 perturbation theory for the electronic permittivity, at 0 K, in its magnetic order", "program": "dft", "known_error": "In our tests of this method on magnetic insulators in which HSE06 gave a value, most of them with a U, the electronic permittivity was typically 5% from the measured one (12 crystals, whose mean errors reached 10%), and the static one typically 7% (15, many measured at room temperature, whose mean errors reached 21%)."}, "notes": ["Perturbation theory here doesn't take r²SCAN with spin, so the electronic permittivity is HSE06's, on the same structure.", "The indices and the reflectance, at normal incidence, hold well below the gap and above the vibrations, and the polarisability is by Clausius and Mossotti's relation. A single permittivity is a mean over directions, and the single index and the reflectance follow from the mean electronic permittivity. The principal indices are listed lowest first, and the birefringence is their spread.", "Tensors have x along a and y in the plane of a and b, and a Born tensor is that of the atom at its site's listed position, with a row for each direction of the field. An element's sites are numbered in the structure's order.", "The listed frequencies are harmonic, at Γ and transverse, with each degenerate set given once. Stability away from Γ wasn't calculated.", "The remaining notes are on the crystal's structure and ground state.", "r²SCAN binds monovalent Cu in oxides too weakly against divalent Cu and the metal, by about 0.1 eV for each Cu atom in our test against measurement. So it makes Cu₂O unstable against CuO and Cu, though the real one is stable.", "r²SCAN can choose the wrong magnetic order, or give one to a crystal that really has none."], "caution": "Some of these results are doubtful; see the notes after them.", "structure": {"cell": {"a": 4.706, "b": 6.535, "c": 5.088, "beta": 110.8}, "sites": [["Cu", "2a", 0, 0, 0], ["Se", "2e", 0.3611, 0.25, 0.6696], ["O", "2e", 0.2841, 0.25, 0.331], ["O", "2e", 0.7467, 0.25, 0.8303], ["O", "4f", 0.2374, 0.0383, 0.7662]], "relaxed_in": "r²SCAN", "starting_structure": "a calculated one from the Materials Project"}, "values": {"static_permittivity": 7.32, "electronic_permittivity": 3.4, "ionic_permittivity": 3.92, "refractive_index": 1.84, "principal_refractive_indices": [1.822, 1.831, 1.875], "birefringence": 0.053, "reflectance_below_the_gap": 0.088, "electronic_polarisability_Å3_per_formula_unit": 7.76, "static_permittivity_tensor": [[7.41, 0, 1.74], [0, 6.63, 0], [1.74, 0, 7.92]], "electronic_permittivity_tensor": [[3.5, 0, -0.04], [0, 3.32, 0], [-0.04, 0, 3.37]], "born_charges_e": [{"site": "Cu", "mean": 2.24, "tensor": [[2.35, -0.54, -0.23], [0.25, 2.15, -0.63], [-0.15, 0.03, 2.22]]}, {"site": "Se", "mean": 3.91, "tensor": [[4.4, 0, 0.33], [0, 3.49, 0], [-0.04, 0, 3.84]]}, {"site": "O1", "mean": -1.5, "tensor": [[-1.03, 0, -0.09], [0, -1.15, 0], [0.07, 0, -2.33]]}, {"site": "O2", "mean": -1.71, "tensor": [[-2.37, 0, -0.96], [0, -1.4, 0], [-0.93, 0, -1.37]]}, {"site": "O3", "mean": -1.46, "tensor": [[-1.67, -0.65, 0.47], [-0.7, -1.55, 0.44], [0.53, 0.31, -1.18]]}], "infrared_active_frequencies_cm-1": [84, 148, 152, 164, 187, 198, 232, 291, 296, 341, 368, 439, 464, 509, 697, 846, 853, 873], "permittivity_that_each_adds": [0.3, 1.11, 0.01, 0.08, 0.04, 0.21, 0.48, 0.18, 0.06, 0.12, 0.13, 0.05, 0.23, 0.16, 0.33, 0.1, 0.15, 0.17], "other_optical_frequencies_cm-1": [129, 131, 177, 189, 204, 313, 347, 376, 404, 423, 492, 679, 843, 863, 887], "highest_polar_longitudinal_frequency_cm-1": 955}, "ground_state": {"method": "r²SCAN", "program": "dft", "energy_above_hull_meV_per_atom": 13, "magnetic_order": "antiferromagnetic"}, "notes_on_the_results": {"notes": ["Of the 3.92 that the ions add to the mean permittivity, 1.11 comes from the vibration at 148 cm⁻¹ (kinetic energy 64% Cu and 31% O), 0.48 from that at 232 cm⁻¹ (71% Cu and 27% O) and 0.33 from that at 697 cm⁻¹ (86% O and 14% Se). The lowest vibration that adds 0.1 or more is at 84 cm⁻¹ (84% Cu and 12% O), and adds 0.30. The polar vibrations' mean frequency, weighted by what each adds and taken over inverse squares, is 181 cm⁻¹.", "The lowest optical vibration's kinetic energy is 84% Cu and 12% O, and the highest one's 80% O and 20% Se.", "Where the gap without exact exchange is narrow or closed, as it is here, HSE06's electronic permittivity can be far off.", "Whether it has a gap depends on its magnetic state, since it is a metal in at least one other that was tried.", "The structure's symmetry forbids piezoelectricity.", "For comparison, the crystal was relaxed again and calculated wholly in PBEsol, with a U of 7 eV on Cu. Its volume there is 0.3% larger. That gives a mean electronic permittivity of 4.23 and a static one of 8.79, with the lowest vibration at 77 cm⁻¹. That relaxation, and any run in PBEsol with phonons or Berry phases, count in this record's times, but not in its values.", "The remaining notes are on the crystal's structure and ground state.", "The crystal's relaxation began in space group Cmcm with 12 atoms in the primitive cell, and didn't keep that symmetry.", "The crystal lies 13 meV per atom above another structure of this formula, one from the Materials Project in space group Pnma.", "Without a U, the gap in r²SCAN of a compound with moments on an open d shell can be several times too narrow."]}, "run_times": {"this_property": ["r²SCAN finite-difference Γ-point phonons with their ground state (24 atoms, 90 k-points, spin-polarised): 33 min on 16 vCPUs (AMD EPYC).", "r²SCAN single point with Berry-phase polarisation, 22 runs (24 atoms, 192 k-points, spin-polarised): 3.0 to 5.7 min each on 16 vCPUs, summing to 1.7 h.", "HSE06 single point (24 atoms, 30 k-points, spin-polarised): 49 s on 16 vCPUs (AMD EPYC).", "HSE06 DFPT permittivity and Born charges with their ground state (24 atoms, 30 k-points, spin-polarised): 18 min on 32 vCPUs (AMD EPYC).", "PBEsol+U single point, 4 runs (24 atoms, spin-polarised): from 11 s (16 k-points, light settings) to 14 s (30 k-points) on 4 vCPUs (AMD EPYC), summing to 49 s.", "PBEsol+U single point (24 atoms, 140 k-points, spin-polarised): 15 s on 16 vCPUs (AMD EPYC).", "PBEsol+U search for the lowest filling of the orbitals, 2 runs (24 atoms, 12 k-points, spin-polarised, light settings): 8 to 43 s each on 4 vCPUs (AMD EPYC).", "PBEsol+U relaxation (24 atoms, 30 k-points, spin-polarised, 6 steps): 15 s on 16 vCPUs (AMD EPYC).", "PBEsol+U single point with band energies, 3 runs (24 atoms, 140 k-points, spin-polarised): from 15 s (bands at 10 k-points) to 28 s (bands at 95 k-points) on 16 vCPUs (AMD EPYC), summing to 62 s.", "PBEsol+U DFPT Γ-point phonons, permittivity and Born charges with their ground state (24 atoms, 60 k-points, 240-point k-mesh for the field's response in a reduced basis, spin-polarised): 46 min on 16 vCPUs (Intel Xeon).", "Together these used 58 vCPU-hours."]}}